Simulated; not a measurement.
{"formula": "VS", "space_group": "P6_3/mmc", "property": "refractive index and optical absorption", "method": {"name": "r²SCAN by independent particles, moved to HSE06's gap, without excitons, local fields, phonons or spin–orbit coupling", "program": "dft", "known_error": "We have no test on magnets, and in our tests on 54 other crystals with direct gaps over 1.2 eV, it missed the refractive index measured below the gap by 3% on average."}, "notes": ["HSE06 can open a false gap in a magnetic chalcogenide, pnictide or intermetallic compound of V, Cr, Fe, Co or Ni that is really a metal, or make a real gap far too wide: in one of our tests three times the measured one.", "The onsets share the error of HSE06's gap. In our tests on 44 magnetic insulators of 3d metals, HSE06 missed the measured gap, mostly an edge of absorption, by 0.7 eV on average, and was usually too wide.", "The remaining notes are on the crystal's structure and ground state.", "A non-collinear magnetic order, of which none was calculated, may be lower.", "r²SCAN can choose the wrong magnetic order, or give one to a crystal that really has none."], "caution": "Some of these results are doubtful; see the notes after them.", "structure": {"cell": {"a": 3.518, "c": 5.848}, "sites": [["V", "2a", 0, 0, 0], ["S", "2c", "1/3", "2/3", 0.25]], "relaxed_in": "r²SCAN", "starting_structure": "a calculated one from the Materials Project"}, "values": {"refractive_index_at_long_wavelengths": 2.99, "electronic_permittivity": 8.93, "refractive_index_at_589_nm": 3.3, "refractive_index_at_589_nm_by_polarisation": {"across c": 3.2, "along c": 3.5}, "birefringence_at_long_wavelengths": 0.228, "birefringence_at_589_nm": 0.318, "abbe_number": 6.5, "onset_of_direct_absorption_at_1_per_μm_eV": 2.84, "onset_above_band_gap_eV": 0.17, "onset_of_direct_absorption_at_10_per_μm_eV": 2.97, "direct_absorption_at_589_nm_per_μm": 0, "efficiency_of_an_ideal_solar_cell_0.5_μm_thick_by_direct_absorption_percent": 6.3}, "ground_state": {"method": "r²SCAN", "program": "dft", "energy_above_hull_meV_per_atom": 0, "magnetic_order": "antiferromagnetic"}, "notes_on_the_results": {"notes": ["Every transition is moved up by 1.50 eV, which makes the least direct gap 2.76 eV, as in HSE06. The band gap in HSE06 is 2.67 eV, and without phonons nothing is absorbed between the two.", "The transition across r²SCAN's least direct gap is weak: its Kane energy 2|p|²/m is 0.02 eV, as a mean over polarisations (0.00 across c and 0.07 along c). That is summed over the 2 transitions within about 0.03 eV of the lowest. The first transition at that point whose mean Kane energy is 1 eV or more lies 1.66 eV higher.", "The polarisations' onsets lie close together: their spread, from where one reaches 1 per μm to where all do, is 0.01 eV.", "Up to 10 eV, the mean ε₂, smoothed, has peaks of 12 at 3.4 eV, 10 at 4.3 eV and 9.8 at 7.9 eV.", "Sunlight (AM1.5G) offers 4.3 mA/cm² above the band gap of 2.67 eV, of which a film 500 nm thick on a mirror, with no reflection at its front, absorbs 2.9. With only the radiative loss of a perfect absorber with that gap, a film's efficiency would be 6.3%. That is as uncertain as the absorption near the edge.", "The shift exceeds the gap that it corrects, so the strength of the absorption near the edge is uncertain. Where that absorption is strong, the index is uncertain too, even at long wavelengths. In a magnet one shift for all transitions is crude, and those within an ion's own shell, which colour many such crystals, are missing. Its magnetic order, with its orbitals, has less symmetry than the given structure, and so adds to any difference between polarisations. Domains, or warmth, would average that part out.", "The order of its spins splits polarisations that the given structure makes alike, so the spread of the onsets is unsure, and the birefringence may owe something to that order.", "The remaining notes are on the crystal's structure and ground state.", "In its magnetic order, a distortion strains the crystal by up to 1.0% and shifts atoms by up to 0.09 Å, which is averaged out in the structure that is given.", "Without a U, the gap in r²SCAN of a compound with moments on an open d shell can be several times too narrow."]}, "run_times": {"this_property": ["HSE06 single point with band energies (16 atoms, 36 k-points, bands at 3 k-points, spin-polarised): 3.0 min on 16 vCPUs (Intel Xeon).", "r²SCAN single point with independent-particle optics, 2 runs (16 atoms, 216 k-points, spin-polarised): 27 s (1 k-point for the optics, 62 empty bands) and 13 min (93 empty bands) on 16 vCPUs (AMD EPYC).", "Together these used 4.3 vCPU-hours."]}}